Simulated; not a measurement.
{"step": "CH3OH* → CH3* + OH*", "covered_by": "(Cp)*, 4 in the cell, or 2.3 a nm²", "abbreviations": {"Cp": "cyclopentadienyl, C5H5"}, "face": "Mo(110)", "about": "Part of a network of reactions for the thermal atomic layer deposition of Mo on itself. The slab was cut from the crystal at rev-vdW-DF2's lattice (a = 3.149 Å), and is 6.7 Å thick, with its lowest 50% of atoms held. In rev-vdW-DF2's tests of this slab with Cl, CO and an adatom, a finer k-mesh than the energies' moved an energy of adsorption by up to 0.03 eV (1.5%), a wider cell (where the site was the same) by 0.02 eV (0.8%), and more held layers by 0.02 eV (0.9%), where the percentages are of those energies' mean size. ", "method": "Plane-wave PAW DFT in our DFT code. rev-vdW-DF2 made the structures and vibrations, from starts that learned potentials proposed, and r²SCAN+rVV10, optB88-vdW and RPBE are single points on those structures. optB88-vdW is close kin to rev-vdW-DF2, so their agreement shows little. RPBE has no dispersion, so it binds large fragments too weakly, to the slab and to each other. A star marks what is adsorbed. Energies are electronic, with no zero-point energy unless they say so. PET-MAD ran with D3 dispersion. The slab is Mo100, with its lowest 50 atoms held, in a cell of 1.75 nm² by 25 Å, with a dipole correction. Its k-mesh is 2×2 shifted for structures and 3×3 for energies, which are extrapolated from a Gaussian smearing of 0.2 eV. Each energy had a search for lower electronic states. rev-vdW-DF2's also tested for a magnet, and the other methods have spin only where it found one. In a bond or a structure the slab's atoms are marked (s) and the layer's (l), and z is from the slab's highest atom under the layer alone. Atoms count as bonded within 1.22 times the sum of their covalent radii plus 0.1 Å, and hollows of different stacking aren't told apart. Wavenumbers are with the slab held still, so by the reduced mass the stretch of a bond to one of its atoms is too low, by up to about half where that atom is much the lighter. The layer is held still too, so the stretch of a heavy atom's bond to one of its light atoms can be several times too low. The layer's copies are spectators, and whatever the equation names is added to them. Every structure has that same count, which stay whole on the slab but are arranged anew, and its energy is taken against the layer alone, as its own search arranged it, which needn't be the lowest way. What is added can squeeze the spectators into the rest of a small cell, which can cost more than on a wide face at this coverage. Only a metal atom that is added, bare or in a complex, may bond to spectators, and not if one of its ligands is their like. Any other bond to one counts as another species, and so as another step. Whether such a layer would form, or last at a process's temperature, isn't tested here. Each reactant and product is at its lowest found, in a cell of its own with the whole layer.", "the_layer_alone_in_rev-vdW-DF2": {"copies_by_their_bonds": {"C to 1 Mo; C to 2 Mo (×4)": 4}}, "search": "The learned potential PET-MAD began 18 scans and 40 guesses with the bonds half made, tried tops in 112 further arrangements of the spectators, and refined the lowest. DFT tried 3 of its lowest paths, and a lower one may exist. Moves between sites, of the spectators too, are taken to be faster than the step.", "known_errors": ["Against 15 barriers of small molecules on Ru, Rh, Ir and NiAl, derived from measurements (three are those of functionals that match molecular beams, one of them RPBE), the mean absolute error was 0.41 eV (46% of the mean size) in rev-vdW-DF2, 0.50 (55%) in r²SCAN+rVV10, 0.35 (39%) in optB88-vdW and 0.16 (18%) in RPBE. On average rev-vdW-DF2 put the 7 from the gas 0.56 eV (77%) too low, the 5 splittings on the surface 0.29 eV (31%) too low and the 3 recombinations 0.28 eV (22%) too high. In rev-vdW-DF2, 29 differences between them of over 0.2 eV (0.87 on average) were 58% off, and 86% had the right sign. So rev-vdW-DF2 missed our pass mark (0.2 eV and 25%, with differences under 50% off and 85% right in sign). RPBE met it. Trends between faces are barely tested. No measured case had a halogen, a precursor or a large ligand, or was on Mo or a silicide.", "That check is of clean faces. Among spectators only two values were checked, water's binding among O on Ru and CO's barrier to burning among O on Rh (with 0.44 of a layer, against the measured 0.5), and the mean absolute error was 0.18 eV (20% of the mean size) in rev-vdW-DF2, 0.33 (37%) in r²SCAN+rVV10, 0.18 (21%) in optB88-vdW and 0.27 (30%) in RPBE. These are too few for a pass.", "A lower arrangement may exist. A fragment that is no step's reactant has seldom had such a start.", "Of 161 random states and tops on covered faces, a search twice as long from another seed found one lower by over 0.1 eV for 29 (18%), by 1.12 eV at most, and only a higher one for 25. It found one for 1 of the 2 that had none.", "In 14 random cases with no spin in the narrower cells, VASP's r²SCAN+rVV10 gave the saddles' heights over their two ends within 0.008 eV of this program's on average (1.0% of their mean size), and 0.04 eV at worst."], "outcome": "The top is a saddle that was converged on DFT's forces, with a negative curvature along its mode. DFT relaxations from its two sides gave the structures before and after it. Those could stop at 0.05 eV/Å, so either may be a shelf and no true minimum.", "top_above_the_reactants_eV": {"covered": {"rev-vdW-DF2": 0.99, "r²SCAN+rVV10": 0.98, "optB88-vdW": 0.93, "RPBE": 0.95, "range": "0.06 eV, 6% of their mean size (0.06 eV without RPBE)"}, "clean": {"rev-vdW-DF2": 1.03, "r²SCAN+rVV10": 1.15, "optB88-vdW": 1.02, "RPBE": 1.25}}, "top_above_the_free_molecule_eV": {"covered": {"rev-vdW-DF2": 0.25, "r²SCAN+rVV10": 0.14, "optB88-vdW": 0.12, "RPBE": 1.07, "range": "0.95 eV, 241% of their mean size (0.13 eV without RPBE)", "signs": "agree"}, "clean": {"rev-vdW-DF2": 0.19, "r²SCAN+rVV10": 0.19, "optB88-vdW": 0.15, "RPBE": 0.98}}, "top_above_the_products_eV": {"covered": {"rev-vdW-DF2": 2.87, "r²SCAN+rVV10": 3.04, "optB88-vdW": 2.8, "RPBE": 2.37, "range": "0.67 eV, 24% of their mean size (0.24 eV without RPBE)"}, "clean": {"rev-vdW-DF2": 2.99, "r²SCAN+rVV10": 3.33, "optB88-vdW": 2.93, "RPBE": 2.82}}, "reaction_energy_eV": {"covered": {"rev-vdW-DF2": -1.89, "r²SCAN+rVV10": -2.06, "optB88-vdW": -1.87, "RPBE": -1.42, "range": "0.64 eV, 35% of their mean size (0.19 eV without RPBE)", "signs": "agree"}, "clean": {"rev-vdW-DF2": -1.97, "r²SCAN+rVV10": -2.18, "optB88-vdW": -1.91, "RPBE": -1.57}}, "rise_of_the_top_from_the_clean_face_eV": {"rev-vdW-DF2": 0.06, "r²SCAN+rVV10": -0.05, "optB88-vdW": -0.02, "RPBE": 0.09, "range": "0.14 eV, of values near zero (0.11 eV without RPBE)", "signs": "differ"}, "rates": {"about": "By transition-state theory, at kT/h over the highest in free energy of the top and the two sides, with no tunnelling, diffusion or count of equivalent paths. Where two fragments meet, a constant is per site, and is to be multiplied by both coverages. The adsorbate's atoms vibrate harmonically on a rigid slab, with imaginary modes and those under 50 cm⁻¹ raised to that, which understates the entropy of what is loosely bound. They leave out the layer's own vibrations and the entropy of its arrangements.", "°C": [200, 300, 400], "forward": {"rev-vdW-DF2_zero_point_change_to_the_top_eV": -0.16, "rev-vdW-DF2_prefactor_over_the_top_at_300_°C_per_s": "3.4e+13", "log10_rate_constant_per_s": {"rev-vdW-DF2": [4.6, 6.3, 7.5], "r²SCAN+rVV10": [4.7, 6.4, 7.5], "optB88-vdW": [5.2, 6.8, 7.9], "RPBE": [5.0, 6.6, 7.8], "range": [0.6, 0.5, 0.4], "range_without_RPBE": [0.6, 0.5, 0.4]}}, "backward": {"rev-vdW-DF2_zero_point_change_to_the_top_eV": 0.0, "rev-vdW-DF2_prefactor_over_the_top_at_300_°C_per_s": "1.4e+14", "log10_rate_constant_per_s": {"rev-vdW-DF2": [-16.5, -11.1, -7.3], "r²SCAN+rVV10": [-18.3, -12.6, -8.6], "optB88-vdW": [-15.8, -10.5, -6.7], "RPBE": [-11.2, -6.7, -3.5], "range": [7.1, 5.9, 5.1], "range_without_RPBE": [2.5, 2.1, 1.9]}}, "from_the_gas": {"about": "Of an ideal gas that is trapped at every collision, and then either leaves or takes this step, on 15 sites a nm². It assumes a free way to where the path begins, which may be a ready hole in the layer, so the real chance may be orders of magnitude lower.", "collisions_per_site_and_s_at_10_Pa": [14000.0, 13000.0, 12000.0], "log10_chance_per_collision_if_the_way_in_is_free": {"rev-vdW-DF2": [-4.7, -4.2, -3.9], "r²SCAN+rVV10": [-3.5, -3.3, -3.1], "optB88-vdW": [-3.4, -3.2, -3.0], "RPBE": [-13.5, -11.5, -10.0], "range": [10.1, 8.3, 7.0], "range_without_RPBE": [1.3, 1.0, 0.9]}}}, "in_rev-vdW-DF2": {"apart": {"CH3OH*": "O to 1 Mo", "CH3*": "C to 3 Mo", "OH*": "O to 3 Mo"}, "along_the_path": {"before": {"eV_against_the_top_on_the_structures_mesh": -0.8, "parting_C1–O5_Å": 1.46, "bonded": "O to 2 Mo"}, "top": {"eV_against_the_top_on_the_structures_mesh": 0.0, "parting_C1–O5_Å": 2.09, "bonded": "O to 2 Mo"}, "after": {"eV_against_the_top_on_the_structures_mesh": -2.48, "parting_C1–O5_Å": 2.94, "bonded": "C to 2 Mo; H to 1 Mo; O to 2 Mo"}}, "at_the_top": {"bonds_to_the_slab_Å": {"O5–Mo(s)": [2.22, 2.23]}, "own_bonds_Å": {"C1–H2": 1.09, "C1–H3": 1.09, "C1–H4": 1.09, "O5–H6": 0.98}, "bader_charge_e": -0.48, "bader_charges_e": {"C1": -0.01, "H2": 0.04, "H3": 0.03, "H4": 0.03, "O5": -1.08, "H6": 0.51}, "work_function_eV": {"the_layer_alone": 3.47, "with_it": 3.5}, "moment_of_the_cell_μB": 0.46, "wavenumbers_cm-1": "409i 69 83 116 160 240 313 520 556 607 695 812 1352 1357 2999 3156 3180 3420", "to_the_nearest_spectators_Å": ["H3–H(l) 2.33", "H3–H(l) 2.47", "H2–H(l) 2.59"], "structure_Å": "C1 0.00 0.00 3.25; H2 1.06 -0.23 3.30; H3 -0.65 -0.71 2.75; H4 -0.44 0.62 4.03; O5 0.02 1.40 1.70; H6 -0.04 2.28 2.14; Mo(s) -1.36 1.36 -0.05; Mo(s) 1.38 1.29 -0.05; H(l) -2.87 -1.40 2.94; H(l) -0.72 -3.17 2.54; H(l) 2.83 1.48 2.48"}}, "notes": ["Some of the clean face's values are from a cell of another width.", "In RPBE the reactant lies above the free molecule at this structure, so barriers and rates from that state mean little there."], "doubts": ["The barrier to getting through the layer from the gas has no estimate here, and may be what limits this step."], "run_times": ["a search for a fragment's layers with the learned potential PET-MAD (190 atoms): 2,971 s on 16 vCPUs (AMD EPYC).", "anneals by molecular dynamics, and relaxations with a learned potential, and not DFT (140 atoms): 164 s on one shared H100.", "relaxations with a learned potential, and not DFT (140 atoms): 1 s on one shared H100.", "rev-vdW-DF2 relaxation of a slab in our DFT code, 4 runs (140 atoms): 162 to 389 s each on 16 vCPUs (AMD EPYC).", "rev-vdW-DF2 single point on a slab in our DFT code, with a search for lower electronic states, 3 runs (140 to 146 atoms): 88 to 1,371 s each on 16 vCPUs (AMD EPYC, Intel Xeon).", "a search for a fragment's poses with the learned potential PET-MAD (106 atoms): 229 s on 16 vCPUs (AMD EPYC).", "a search for a step's saddles with the learned potential PET-MAD, 2 runs (106 to 146 atoms): 2,174 to 4,140 s each on 16 vCPUs (AMD EPYC).", "a search for a fragment's poses among spectators with the learned potential PET-MAD (146 atoms): 1,082 s on 16 vCPUs (AMD EPYC).", "rev-vdW-DF2 search for a saddle and its ends in our DFT code, with the learned potential PET-MAD choosing the steps, 2 runs (146 atoms): 2,975 to 3,174 s each on 16 vCPUs (AMD EPYC, Intel Xeon).", "r²SCAN+rVV10 single point on a slab in our DFT code, with a search for lower electronic states (140 atoms): 330 s on 16 vCPUs (AMD EPYC).", "optB88-vdW single point on a slab in our DFT code, with a search for lower electronic states (140 atoms): 108 s on 16 vCPUs (AMD EPYC).", "RPBE single point on a slab in our DFT code, with a search for lower electronic states (140 atoms): 78 s on 16 vCPUs (AMD EPYC).", "r²SCAN+rVV10 single point on a slab in our DFT code, with a search for lower electronic states, 2 runs (146 atoms): 449 to 632 s each on 32 vCPUs (AMD EPYC, Intel Xeon).", "optB88-vdW single point on a slab in our DFT code, with a search for lower electronic states, 2 runs (146 atoms): 243 to 613 s each on 32 vCPUs (AMD EPYC, Intel Xeon).", "RPBE single point on a slab in our DFT code, with a search for lower electronic states, 2 runs (146 atoms): 290 to 356 s each on 32 vCPUs (AMD EPYC).", "rev-vdW-DF2 force constants of an adsorbate by finite differences in our DFT code, 2 runs (146 atoms): 5,596 to 12,483 s each on 16 vCPUs (Intel Xeon).", "rev-vdW-DF2 single point on a slab in our DFT code, with a search for lower electronic states (146 atoms): 471 s on 32 vCPUs (Intel Xeon)."]}